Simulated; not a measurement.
{"material": "La₂Sn₅ on Si(111)", "family": "metallic compounds on silicon and germanium", "design": {"semiconductor": "Si", "face": "(111)", "contact": "La2Sn5"}, "name": "La₂Sn₅ on Si(111)", "semiconductor": "Si", "semiconductor_face": "(111)", "contact": "La2Sn5", "contact_structure": "relaxed from COD 1563209", "contact_space_group": "Cmmm", "spin": "none, so any magnetic order is left out", "terminating_element": null, "segregated_element": null, "method": "Periodic cells of alternating semiconductor and contact, each with two interfaces and its own orientation of the contact, which takes the strain. The learned potential PET-MAD chose each cell's endings and arrangement. Our DFT code then relaxed all but the semiconductor's middle in r²SCAN (PAW, 480 eV). A barrier joins r²SCAN's Fermi level to the bulk's HSE06 band edges through the electrostatic potential in that middle, with spin–orbit coupling in the valence edge. It and the interface energy are means of the cell's two interfaces. The interface energy is against the bulk semiconductor and the strained contact, whose strain energy is the learned potential's, at the chemical potentials given, which are in the middle of any range that is left free, and against the pure element for any added atoms. That with no reservoir has each cell at the potentials that favour it least, of those that the two crystals allow. A relaxation has settled once its forces are under 0.12 eV/Å and the next step promises under 0.03 eV, or once they are under 0.35 eV/Å and two steps have gained under 0.03 eV.", "check_against_measurements": {"summary": "This method failed its comparison with measurements on such contacts. Against published barriers of 12 compound contacts on Si and Ge, half of them sputtered nitrides and most with one reading, it was 0.30 eV off (root mean square). The difference between two contacts was 0.36 eV off, which is worse than the 0.26 eV of predicting none, and had the right sign in only 7 of 18 pairs that differ by 0.2 eV or more. Three of the nitrides, including the worst miss, had an amorphous layer at the interface, which the calculation lacks, but it fails without them too. SiGe and interface energies are unchecked. So these values are this method's, and aren't known to be a real contact's.", "properties": {}}, "notes": ["with one cell, the barrier is that of the arrangement found, and another search could give a different one", "every interface is clean and at 0 K; the search lets the outer 3 to 4 Å of each crystal mix, which for a reactive metal can take up most or all of the contact, as that may be only 11 Å thick", "the search is short and can miss the lowest arrangement, and the barriers have no image lowering or band bending", "the k-mesh is shifted to leave out the zone's centre, so states at a band's very edge aren't sampled; a negative barrier means that the Fermi level lies in the band, and its size is rough", "VASP supplied the band edges' small steps from the k-mesh to the true extrema, and the spin–orbit shift"], "electron_barrier_eV": 0.54, "hole_barrier_eV": 0.58, "hse06_band_gap_eV": 1.12, "interface_energy_J_per_m2": 0.23, "interface_energy_with_no_reservoir_J_per_m2": 0.81, "values_are": "means over the cells", "cells_without_a_result": 0, "barrier_standard_error_eV": 0.14, "barrier_standard_error_is": "from the 0.14 eV by which such a contact's cells usually scatter", "chemical_potentials_against_the_elements_eV": {"Si": 0.0, "La": -1.29, "Sn": -0.51}, "cells": [{"contact_face": "(010)", "contact_strains_percent": [0.9, -3.2], "area_angstrom2": 64.1, "formula": "La18Si80Sn36", "electron_barrier_eV": 0.54, "hole_barrier_eV": 0.58, "interface_energy_J_per_m2": 0.23, "k_mesh": [4, 4, 1], "largest_force_eV_per_angstrom": 0.087, "relaxation_settled": true, "thickest_mixed_layer_angstrom": 0.0, "contact_atoms": 54, "contact_atoms_over_3.6_angstrom_from_the_semiconductors": 44, "structure_from_the_learned_potential": {"lattice_angstrom": [[0.0, 6.662, 0.0], [-9.616, -3.331, 0.0], [-4.284, -4.479, 49.402]], "species": ["Sn", "Sn", "Sn", "Sn", "Sn", "Sn", "La", "La", "La", "Si", "Si", "Si", "Si", "Si", "Si", "Si", "Si", "Si", "Si", "Si", "Si", "Si", "Si", "Si", "Si", "Si", "Si", "Si", "Si", "Si", "Si", "Si", "Si", "Si", "Si", "Si", "Si", "Si", "Si", "Si", "Si", "Si", "Si", "Si", "Si", "Si", "Si", "Si", "Si", "Si", "Si", "Si", "Si", "Si", "Si", "Si", "Si", "Si", "Si", "Si", "Si", "Si", "Si", "Si", "Si", "Si", "Si", "Si", "Si", "Si", "Si", "Si", "Si", "Si", "Si", "Si", "Si", "Si", "Si", "Si", "Si", "Si", "Si", "Si", "Si", "Si", "Si", "Si", "Si", "La", "La", "La", "Sn", "Sn", "Sn", "Sn", "Sn", "Sn", "La", "La", "La", "Sn", "Sn", "Sn", "Sn", "Sn", "Sn", "Sn", "Sn", "Sn", "La", "La", "La", "Sn", "Sn", "Sn", "Sn", "Sn", "Sn", "La", "La", "La", "Sn", "Sn", "Sn", "Sn", "Sn", "Sn", "Sn", "Sn", "Sn", "La", "La", "La"], "cartesian_positions_angstrom": [[-6.834, -1.116, -16.546], [-3.629, 2.236, -16.524], [-0.452, 5.587, -16.441], [-8.449, -2.77, -14.635], [-5.193, 0.466, -14.609], [-2.063, 4.108, -14.45], [-5.332, 3.7, -13.769], [-8.385, 0.492, -13.766], [-1.983, 0.861, -13.583], [-5.825, -1.054, -11.486], [-1.89, 5.434, -11.459], [-7.609, 2.268, -11.458], [-3.835, 2.232, -11.44], [-0.006, 2.215, -11.429], [-3.842, -0.022, -10.68], [-9.585, 3.31, -10.654], [-7.7, 0.035, -10.58], [-5.739, 3.377, -10.572], [-1.916, 3.272, -10.554], [-3.827, -0.001, -8.296], [-0.006, 6.663, -8.279], [-7.696, 0.01, -8.233], [-5.758, 3.342, -8.228], [-1.92, 3.326, -8.215], [-5.751, 1.107, -7.474], [-7.7, -2.221, -7.468], [-1.919, 1.103, -7.462], [-0.002, 4.454, -7.457], [-3.836, 4.457, -7.457], [-7.693, -2.221, -5.104], [-3.846, 4.442, -5.104], [-5.77, 1.11, -5.104], [0.0, 4.442, -5.104], [-1.923, 1.11, -5.104], [-5.77, -1.11, -4.318], [-1.923, 5.552, -4.318], [-3.846, 2.221, -4.318], [-7.693, 2.221, -4.318], [0.0, 2.221, -4.318], [-5.77, -1.11, -1.963], [-1.923, 5.552, -1.963], [-3.846, 2.221, -1.963], [-7.693, 2.221, -1.963], [0.0, 2.221, -1.963], [-3.846, 0.0, -1.178], [0.0, 6.662, -1.178], [-1.923, 3.331, -1.178], [-5.77, 3.331, -1.178], [-7.693, 0.0, -1.178], [-3.846, 0.0, 1.178], [0.0, 6.662, 1.178], [-1.923, 3.331, 1.178], [-5.77, 3.331, 1.178], [-7.693, 0.0, 1.178], [-1.923, 1.11, 1.963], [-7.693, -2.221, 1.963], [0.0, 4.442, 1.963], [-3.846, 4.442, 1.963], [-5.77, 1.11, 1.963], [-1.923, 1.11, 4.318], [-7.693, -2.221, 4.318], [0.0, 4.442, 4.318], [-3.846, 4.442, 4.318], [-5.77, 1.11, 4.318], [0.0, 2.221, 5.104], [-5.77, -1.11, 5.104], [-7.693, 2.221, 5.104], [-1.923, 5.552, 5.104], [-3.846, 2.221, 5.104], [-7.705, 2.204, 7.458], [-1.923, 5.54, 7.457], [-9.621, -1.102, 7.462], [-3.839, 2.222, 7.47], [-5.79, -1.109, 7.475], [-9.62, -3.325, 8.212], [-5.784, 3.317, 8.227], [-3.846, -0.01, 8.23], [-1.918, 3.332, 8.278], [-7.713, -0.001, 8.294], [-0.012, 0.06, 10.551], [-5.804, 3.282, 10.574], [-3.843, -0.038, 10.578], [-1.956, 3.352, 10.654], [-7.702, 0.021, 10.68], [-1.924, 1.114, 11.42], [-7.71, -2.234, 11.437], [-0.036, 4.561, 11.454], [-3.934, 4.388, 11.457], [-5.717, 1.048, 11.487], [-9.572, -0.862, 13.578], [-3.18, -0.483, 13.762], [-6.231, 2.95, 13.767], [-9.502, 2.55, 14.442], [-6.373, -0.476, 14.604], [-3.112, 2.776, 14.625], [-1.496, 4.405, 16.433], [-7.936, -2.246, 16.519], [-4.731, 1.113, 16.532], [-1.511, 1.081, 17.366], [-7.944, 1.091, 17.311], [-4.704, 4.439, 17.375], [-9.528, 2.745, 19.72], [-6.332, -0.569, 19.708], [-3.114, 2.749, 19.728], [-9.528, -0.574, 19.719], [-6.33, 2.755, 19.712], [-3.114, -0.569, 19.742], [-7.927, -2.236, 22.028], [-4.722, 1.098, 22.049], [-1.517, 4.43, 22.048], [-1.514, 1.098, 22.267], [-7.929, 1.093, 22.256], [-4.725, 4.426, 22.255], [-9.528, 2.752, 24.699], [-6.328, -0.579, 24.696], [-3.12, 2.752, 24.698], [-3.121, -0.571, 24.698], [-9.529, -0.569, 24.702], [-6.33, 2.759, 24.694], [-1.514, 1.092, 27.139], [-7.926, 1.095, 27.138], [-4.724, 4.421, 27.127], [-1.516, 4.423, 27.346], [-7.926, -2.236, 27.366], [-4.721, 1.092, 27.347], [-3.126, -0.576, 29.652], [-9.524, -0.569, 29.681], [-6.326, 2.76, 29.676], [-9.517, 2.744, 29.686], [-6.323, -0.571, 29.674], [-3.12, 2.758, 29.665], [-1.527, 1.073, 32.022], [-7.903, 1.087, 32.089], [-4.722, 4.433, 32.033]]}, "structure_relaxed_in_r2scan": {"lattice_angstrom": [[0.0, 6.662, 0.0], [-9.616, -3.331, 0.0], [-4.29, -4.471, 49.459]], "species": ["Sn", "Sn", "Sn", "Sn", "Sn", "Sn", "La", "La", "La", "Si", "Si", "Si", "Si", "Si", "Si", "Si", "Si", "Si", "Si", "Si", "Si", "Si", "Si", "Si", "Si", "Si", "Si", "Si", "Si", "Si", "Si", "Si", "Si", "Si", "Si", "Si", "Si", "Si", "Si", "Si", "Si", "Si", "Si", "Si", "Si", "Si", "Si", "Si", "Si", "Si", "Si", "Si", "Si", "Si", "Si", "Si", "Si", "Si", "Si", "Si", "Si", "Si", "Si", "Si", "Si", "Si", "Si", "Si", "Si", "Si", "Si", "Si", "Si", "Si", "Si", "Si", "Si", "Si", "Si", "Si", "Si", "Si", "Si", "Si", "Si", "Si", "Si", "Si", "Si", "La", "La", "La", "Sn", "Sn", "Sn", "Sn", "Sn", "Sn", "La", "La", "La", "Sn", "Sn", "Sn", "Sn", "Sn", "Sn", "Sn", "Sn", "Sn", "La", "La", "La", "Sn", "Sn", "Sn", "Sn", "Sn", "Sn", "La", "La", "La", "Sn", "Sn", "Sn", "Sn", "Sn", "Sn", "Sn", "Sn", "Sn", "La", "La", "La"], "cartesian_positions_angstrom": [[-6.826, -1.131, -16.513], [-3.621, 2.238, -16.445], [-0.471, 5.582, -16.415], [-8.446, -2.791, -14.648], [-5.205, 0.452, -14.577], [-2.058, 4.089, -14.438], [-5.326, 3.685, -13.735], [-8.4, 0.459, -13.729], [-1.986, 0.84, -13.572], [-5.824, -1.032, -11.464], [-1.899, 5.444, -11.429], [-7.63, 2.286, -11.443], [-3.831, 2.234, -11.435], [-0.029, 2.209, -11.414], [-3.85, -0.011, -10.662], [-9.596, 3.314, -10.632], [-7.711, 0.035, -10.584], [-5.748, 3.381, -10.578], [-1.923, 3.288, -10.545], [-3.834, 0.004, -8.285], [-0.007, 6.666, -8.264], [-7.704, 0.015, -8.231], [-5.757, 3.348, -8.227], [-1.925, 3.334, -8.206], [-5.758, 1.11, -7.478], [-7.701, -2.219, -7.473], [-1.924, 1.106, -7.462], [-0.005, 4.454, -7.455], [-3.84, 4.459, -7.457], [-7.693, -2.221, -5.104], [-3.846, 4.442, -5.104], [-5.77, 1.11, -5.104], [0.0, 4.442, -5.104], [-1.923, 1.11, -5.104], [-5.77, -1.11, -4.318], [-1.923, 5.552, -4.318], [-3.846, 2.221, -4.318], [-7.693, 2.221, -4.318], [0.0, 2.221, -4.318], [-5.77, -1.11, -1.963], [-1.923, 5.552, -1.963], [-3.846, 2.221, -1.963], [-7.693, 2.221, -1.963], [0.0, 2.221, -1.963], [-3.846, 0.0, -1.178], [0.0, 6.662, -1.178], [-1.923, 3.331, -1.178], [-5.77, 3.331, -1.178], [-7.693, 0.0, -1.178], [-3.846, 0.0, 1.178], [0.0, 6.662, 1.178], [-1.923, 3.331, 1.178], [-5.77, 3.331, 1.178], [-7.693, 0.0, 1.178], [-1.923, 1.11, 1.963], [-7.693, -2.221, 1.963], [0.0, 4.442, 1.963], [-3.846, 4.442, 1.963], [-5.77, 1.11, 1.963], [-1.923, 1.11, 4.318], [-7.693, -2.221, 4.318], [0.0, 4.442, 4.318], [-3.846, 4.442, 4.318], [-5.77, 1.11, 4.318], [0.0, 2.221, 5.104], [-5.77, -1.11, 5.104], [-7.693, 2.221, 5.104], [-1.923, 5.552, 5.104], [-3.846, 2.221, 5.104], [-7.701, 2.203, 7.456], [-1.921, 5.537, 7.454], [-9.618, -1.107, 7.462], [-3.842, 2.219, 7.472], [-5.784, -1.11, 7.477], [-9.617, -3.335, 8.204], [-5.785, 3.315, 8.225], [-3.838, -0.016, 8.226], [-1.919, 3.326, 8.264], [-7.708, -0.004, 8.283], [-0.006, 0.042, 10.541], [-5.797, 3.278, 10.575], [-3.834, -0.039, 10.577], [-1.947, 3.346, 10.631], [-7.695, 0.01, 10.659], [-1.903, 1.118, 11.408], [-7.715, -2.234, 11.429], [-0.027, 4.55, 11.427], [-3.915, 4.373, 11.437], [-5.719, 1.028, 11.46], [-9.575, -0.849, 13.558], [-3.166, -0.456, 13.719], [-6.238, 2.969, 13.725], [-9.506, 2.564, 14.414], [-6.358, -0.46, 14.56], [-3.118, 2.79, 14.622], [-1.477, 4.406, 16.391], [-7.943, -2.245, 16.432], [-4.737, 1.127, 16.496], [-1.507, 1.071, 17.31], [-7.928, 1.104, 17.296], [-4.714, 4.446, 17.306], [-9.536, 2.741, 19.719], [-6.331, -0.568, 19.704], [-3.121, 2.754, 19.725], [-9.527, -0.568, 19.714], [-6.33, 2.768, 19.711], [-3.119, -0.578, 19.732], [-7.93, -2.243, 22.021], [-4.718, 1.095, 22.062], [-1.514, 4.421, 22.087], [-1.518, 1.092, 22.216], [-7.917, 1.089, 22.208], [-4.722, 4.427, 22.212], [-9.519, 2.761, 24.698], [-6.339, -0.581, 24.714], [-3.121, 2.756, 24.706], [-3.119, -0.573, 24.706], [-9.523, -0.582, 24.702], [-6.332, 2.767, 24.71], [-1.513, 1.086, 27.201], [-7.934, 1.093, 27.205], [-4.716, 4.421, 27.198], [-1.517, 4.417, 27.351], [-7.922, -2.239, 27.391], [-4.722, 1.092, 27.325], [-3.118, -0.568, 29.686], [-9.524, -0.584, 29.706], [-6.327, 2.751, 29.701], [-9.525, 2.749, 29.712], [-6.32, -0.559, 29.697], [-3.118, 2.759, 29.692], [-1.522, 1.069, 32.119], [-7.926, 1.08, 32.125], [-4.731, 4.444, 32.113]]}}], "notes_on_the_results": {"notes": ["the search could add or remove atoms at the chemical potentials given, as if from a reservoir, and the interface energy includes what that gained; had the two crystals been their only source, with pure elements left over, the same cells would give 0.81 J/m², or less if those elements reacted in turn"]}, "run_times": ["structure search with the learned potential PET-MAD (134 atoms): 794 s on 16 vCPUs (AMD EPYC).", "r²SCAN relaxation in our DFT code (134 atoms): 85 s on 16 vCPUs (AMD EPYC).", "r²SCAN single point in our DFT code (134 atoms): 674 s on 16 vCPUs (AMD EPYC)."]}